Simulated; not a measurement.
{"formula": "RbCoF3", "space_group": "Pm-3m", "property": "a first look at the phonon spectrum and its stability", "method": {"name": "harmonic phonons in a learned potential, starting from the crystal as relaxed in r²SCAN+U (U = 2.3 eV on Co)", "program": "the learned potential PET-OMat", "settings": {"potential": "PET-OMat"}, "run_in": "PET-OMat", "by_quantity": ["standard entropy: PET-OMat, harmonic, on a structure that the potential relaxed and DFT didn't, at 298 K", "heat capacity: PET-OMat, harmonic, at constant volume, on a structure that the potential relaxed and DFT didn't, at 298 K", "highest phonon at Γ without LO–TO splitting: PET-OMat, harmonic, on a structure that the potential relaxed and DFT didn't"], "in_general": "The potential, and not DFT, relaxes the crystal. Force constants come from moving each atom in a supercell. A potential has no electric fields or spins, so the LO–TO splitting is missing. In PET-MAD, 14 of 217 non-magnetic crystals known at room temperature have imaginary modes, and nine in ten of the stable ones' entropies lie within 8% of measured ones (CRC Handbook; Robie and Hemingway, 1995). The potential gives the forces, and no DFT is run. Our own scripts relax the crystal, and find the force constants and frequencies at the calculated wavevectors. phonopy interpolates, and the scripts sum over its modes."}, "notes": ["Dispersion: every mode's frequency in cm⁻¹ along three lines from Γ, in the reciprocal axes of the conventional cell, up to the wave that doubles the primitive cell. A point with * is interpolated."], "values": {"has_no_imaginary_phonon_by_a_learned_potential": true, "lowest_optical_phonon_at_Γ_(negative_if_imaginary)_by_a_learned_potential_in_cm⁻¹": 113, "highest_phonon_at_Γ_without_the_LO_shift_by_a_learned_potential_in_cm⁻¹": 341, "lowest_phonon_among_the_waves_that_double_the_cell_(negative_if_imaginary)_by_a_learned_potential_in_cm⁻¹": 81, "most_imaginary_phonon_(negative_or_0_if_there_is_none)_by_a_learned_potential_in_cm⁻¹": 0, "top_of_the_phonon_spectrum_by_a_learned_potential_in_cm⁻¹": 465, "mean_phonon_frequency_by_a_learned_potential_in_cm⁻¹": 196, "ratio_of_the_lowest_phonon_gap's_upper_edge_to_its_lower_(1_if_there_is_no_gap)_by_a_learned_potential": 1, "zero-point_energy_by_a_learned_potential_in_meV_per_atom": 36.5, "vibrational_entropy_at_298_K_by_a_learned_potential_in_J/(K·mol_of_atoms)": 30.5, "harmonic_heat_capacity_at_298_K_by_a_learned_potential_in_J/(K·mol_of_atoms)": 22.9}, "structure": {"cell": {"a": 4.123}, "sites": [["Rb", "1a", 0, 0, 0], ["Co", "1b", 0.5, 0.5, 0.5], ["F", "3c", 0, 0.5, 0.5]], "relaxed_in": "r²SCAN+U (U = 2.3 eV on Co)", "starting_structure": "a calculated one from the Materials Cloud three-dimensional crystals database, as copied in the data set Massive Atomic Diversity"}, "notes_on_the_results": {"notes": ["Harmonic phonons in the learned potential PET-OMat, which learned PBE, from moving each atom in a supercell at least 14 Å across. The potential itself relaxed the crystal, to 14.61 Å³ per atom, and every value here is for that structure, which DFT didn't relax. The potential has no electric fields, so a polar insulator's LO–TO splitting is missing, and the top of its spectrum may be too low. PET-OMat learned the oxides and fluorides of Co with a Hubbard U. PET-OMat takes no spins as input, and learned mostly from parallel ones.", "Stability: no mode is imaginary at the wavevectors that were calculated, and the interpolation finds none between them, though it can miss a weak instability to a uniform strain.", "At Γ the optical modes are at 113 (×3), 176 (×3), 203 (×3) and 341 (×3) cm⁻¹. The whole spectrum's top is 465 cm⁻¹.", "On the zone's boundary, where a wave doubles the cell, the lowest mode at each point is 81 cm⁻¹ at X, 85 cm⁻¹ at M and 97 cm⁻¹ at R. The softest has 97% of its kinetic energy on Rb, and moves the atoms mostly across the wavevector. Rb moves furthest.", "The spectrum has no gap wider than 6 cm⁻¹.", "The mean frequency is 196 cm⁻¹. By element it is 93 for Rb, 196 for Co and 230 for F. At 298 K the root-mean-square displacement along one axis is 0.110 Å for Rb, 0.079 Å for Co and 0.115 Å for F.", "The zero-point energy is 36.5 meV per atom, and the vibrational free energy, with it, is −10 meV per atom at 298 K, −134 at 600 K and −358 at 1000 K. At 298 K the entropy is 30.5 and the heat capacity at constant volume 22.9 J/(K·mol of atoms), which is 92% of 3R. These leave out anharmonicity, thermal expansion and any part of the electrons or spins.", "Along (ζ, 0, 0), ζ = 0: 0 (×3), 113 (×3), 176 (×3), 203 (×3), 341 (×3); ζ = 1/8*: 29 (×2), 47, 115 (×2), 124, 176 (×2), 178, 204 (×2), 228, 341 (×2), 353; ζ = 1/4*: 52 (×2), 84, 115 (×2), 146, 177 (×2), 181, 205 (×2), 264, 340 (×2), 377; ζ = 3/8*: 71 (×2), 105, 110 (×2), 167, 179 (×2), 184, 201 (×2), 289, 338 (×2), 388; ζ = 1/2: 81 (×2), 104 (×2), 112, 175, 180 (×2), 185, 198 (×2), 303, 337 (×2), 385.", "Along (ζ, ζ, 0), ζ = 0: as above; ζ = 1/8*: 37, 39, 66, 115, 123, 124, 172, 177, 183, 204, 208, 243, 329, 340, 375; ζ = 1/4: 63, 69, 98, 114, 138, 148, 162, 179, 197, 198, 222, 277, 294, 337, 429; ζ = 3/8*: 82, 83, 95, 123, 127, 167, 173, 181, 185, 222, 241, 250, 278, 333, 439; ζ = 1/2: 85, 90 (×2), 113, 137, 179 (×2), 182 (×2), 223, 252 (×2), 253, 332, 433.", "Along (ζ, ζ, ζ), ζ = 0: as above; ζ = 1/8*: 46 (×2), 78, 123, 124 (×2), 168, 182 (×2), 208 (×2), 252, 329 (×2), 394; ζ = 1/4*: 77 (×2), 96, 135 (×2), 147, 162, 195 (×2), 219 (×2), 272, 293 (×2), 449; ζ = 3/8*: 93 (×2), 96, 122, 123 (×2), 214, 215 (×2), 227 (×2), 247, 249 (×2), 457; ζ = 1/2: 97 (×3), 110 (×3), 223 (×2), 230 (×3), 234 (×3), 465."]}, "run_times": {"this_calculation": ["The learned potential PET-OMat, relaxation, and finite-displacement phonons in a supercell (160 atoms, 30 displacements): 17 s on 4 vCPUs (Intel Xeon).", "phonopy, phonon spectrum and thermal properties from given force constants (5 atoms): 1 s on 4 vCPUs (Intel Xeon).", "phonopy, phonon dispersion from given force constants (5 atoms): 1 s on 4 vCPUs (Intel Xeon).", "Together these used 76 vCPU-seconds."]}}